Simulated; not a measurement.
{"formula": "Sc2Co3Ni", "space_group": "R-3m", "property": "orbital make-up of the electronic states", "method": {"name": "r²SCAN, with Löwdin's projections of the states", "program": "our DFT code", "known_error": "In our tests on 61 crystals, our DFT code and VASP agreed within 0.05 eV on a centre and 1 point on a share nine times in ten, but another choice of orbitals often changes a share by 10 to 60% of itself, and typically moves a centre by 0.1 eV, or by 0.3 for an early metal's d and 0.7 for a metal's p."}, "notes": ["Our DFT code projects the states on free atoms' orbitals, made orthogonal by Löwdin's method, and our own script averages over energy, so counts and shares are approximate.", "A shell's centre is the mean energy of the middle 80% of its filled states, over all its element's atoms, and its marks are the means around their 10% and 90% points. Its count includes its share of the bonds, so a formally empty shell has one too.", "Energies are from the Fermi level, and states are counted down to −12 eV, or −17 for Sc 3d. A shell may have gaps between its marks, so its centre is a mean and needn't be a level. Weight in a distant band can pull a mark far out, and the centre too.", "Densities of states are of both spins, and are converged to about 5%, except beside narrow peaks and in dips. Those at the Fermi level are averaged over about 0.1 eV, so beside a steep edge they take in its tail.", "The rest of the states lies in shells that aren't named, such as most elements' outer s, or in no orbital, as between the atoms. Most metals' empty p shells aren't projected on, so their neighbours' counts and shares take in part of that weight.", "The d shell of Sc is wide enough to take in part of the neighbours' states, so its weight in the filled states and at the Fermi level can be too high.", "The remaining notes are on the crystal's structure and ground state.", "r²SCAN can give a metal moments that are too large, or that the real one lacks, and can choose the wrong order."], "structure": {"cell": {"a": 4.773, "c": 12.473}, "sites": [["Sc", "6c", 0, 0, 0.3797], ["Co", "9d", 0.5, 0, 0.5], ["Ni", "3a", 0, 0, 0]], "relaxed_in": "r²SCAN", "starting_structure": "a calculated one from the Alexandria database"}, "values": {"filled_shells": {"Sc 3d": {"electrons_per_atom": 2.0, "centre_eV": -2.24, "lower_mark_eV": -4.3, "upper_mark_eV": -0.5}, "Co 3d": {"electrons_per_atom": 7.8, "centre_eV": -2.48, "lower_mark_eV": -4.1, "upper_mark_eV": -0.8}, "Ni 3d": {"electrons_per_atom": 8.9, "centre_eV": -2.04, "lower_mark_eV": -3.4, "upper_mark_eV": -0.8}}, "states_at_the_fermi_level_per_eV_per_atom": 0.43, "mean_states_per_eV_per_atom_in_ranges_from_the_fermi_level": {"−1.5 to 0 eV": 1.1, "−0.3 to 0 eV": 0.59, "0 to 0.3 eV": 0.51, "0 to 1.5 eV": 0.97}, "shares_at_the_fermi_level_percent": {"Co 3d": 45, "Sc 3d": 23, "Ni 3d": 12, "the rest": 21}, "states_at_the_fermi_level_per_eV_per_atom_of_its_element": {"Sc 3d": 0.29, "Co 3d": 0.39, "Ni 3d": 0.31}}, "ground_state": {"method": "r²SCAN", "program": "our DFT code", "energy_above_hull_meV_per_atom": 0, "magnetic_order": "ferromagnetic"}, "notes_on_the_results": {"notes": ["Within 1.5 eV of the Fermi level the density of states, per eV and atom and averaged over about 0.1 eV, is highest (2.10) at the lower end of that range. Within 1.5 eV of the Fermi level it is lowest (0.42) at +0.05 eV."]}, "run_times": {"this_property": ["Our DFT code, r²SCAN single point with density of states (6 atoms, 9×9×9 k-mesh, 17×17×17 k-mesh for the density of states, spin-polarised): 34 s on 16 vCPUs (AMD EPYC)."]}}